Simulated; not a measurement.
{"formula": "SrPd3Si2", "space_group": "Imma", "property": "optical response and colour of a metal", "method": {"name": "r²SCAN", "program": "dft", "known_error": "In our tests on 21 metals, its reflectance near 633 nm missed the measured one by 4 percentage points in the median, but by 19 to 28 in copper, TiN and AuAl₂, and in an earlier test by 38 in VN."}, "notes": ["The spectrum is that of independent particles, without local fields or spin–orbit coupling. The free electrons' damping isn't calculated, but taken as 0.1 eV. The transitions between bands are smeared by 0.1 eV, and their lifetimes, which would smooth peaks and dips, are left out.", "A reflectance is a flat surface's at normal incidence, and the colour is that of its mirror reflection in daylight. They and ε are means over polarisations. The film is free-standing and has that mean ε, and the sunlight is AM1.5G. The sphere is far smaller than the wavelength, and a value for a range is a mean over photon energy. The dip is the lowest clear local minimum from 390 to 750 nm, and its place is only rough.", "The lowest plasmon is taken as the first energy at which ε₁ rises through zero with an ε₂ under 2, or under 5 if that zero is sharp. The strongest peak of energy loss can lie far higher. Over 8 eV ε₁ often grazes zero, so the plasmon can be many eV wide, and another zero could have counted. Its energy hasn't been tested against measurement."], "values": {"unscreened_plasma_energy_of_free_electrons_eV": 3.5, "least_unscreened_plasma_energy_over_polarisations_eV": 3.13, "polarisation_of_plasmon_and_onset": "along c", "lowest_plasmon_eV": 13.94, "interband_onset_eV": null, "reflectance_percent": {"450 nm": 43, "550 nm": 46, "633 nm": 39, "650 nm": 38}, "permittivity_at_633_nm": {"ε1": 4.1, "ε2": 11}, "dip_in_reflectance": {"wavelength_nm": 650, "reflectance_percent": 38}, "interband_ε2": {"0.5 eV": 57, "0.75 eV": 31, "1 eV": 19, "1.25 eV": 20, "1.5 eV": 15, "2 eV": 12, "3 eV": 8.0, "5 eV": 7.0}, "colour_CIELAB": {"L*": 73, "a*": -7, "b*": 2, "C*": 7}, "sunlight_absorbed_by_an_opaque_piece_percent": 48, "daylight_through_a_10_nm_film_percent": 31, "width_of_hyperbolic_range_eV": 0.0, "absorption_of_a_small_sphere_in_water_um2_per_um3": {"400 to 700 nm": 21, "700 to 1350 nm": 9.3}, "mean_interband_ε2_from_800_to_2500_nm": 26}, "structure": {"cell": {"a": 7.146, "b": 10.18, "c": 5.775}, "sites": [["Sr", "4e", 0, 0.25, 0.7145], ["Pd", "4c", 0.25, 0.25, 0.25], ["Pd", "8f", 0.2957, 0, 0], ["Si", "8h", 0, 0.0774, 0.1854]], "relaxed_in": "r²SCAN", "starting_structure": "a guess, made by putting other elements into another crystal's structure, and relaxing or resizing it with learned potentials"}, "ground_state": {"method": "r²SCAN", "program": "dft", "energy_above_hull_meV_per_atom": 0, "magnetic_order": "none"}, "notes_on_the_results": {"notes": ["The free electrons' plasma energy is 3.50 eV (3.2 along a, 3.1 along b and 4.1 along c). The plasmon is given for light polarised along c, where the crystal conducts best. That polarisation's ε₁ first rises through zero at 1.74 eV, but with an ε₂ of 6.2 that is too damped to count as a plasmon. The lowest zero that is sharp, or has little loss, is the plasmon at 13.94 eV.", "Up to 8 eV, the mean ε₂ of the transitions between bands has a local peak of 16 at 2.3 eV. For light polarised along c, the ε₂ of the transitions between bands is already over 1 at 0.3 eV, the lowest energy that is looked at, so no onset is given. A clear window, in which it stays under 1 just above the plasmon, is looked for only where the plasmon lies under 5 eV.", "At 633 nm, by axis, ε is 6.8 + 17i along a, 1.6 + 8.8i along b and 3.8 + 8.2i along c. Depending on the polarisation, it reflects 46% along a, 37% along b and 33% along c, a contrast of 13 points.", "Between 0.5 and 5 eV, a small sphere of it in water absorbs with its most prominent peak at 1.75 eV, where its cross-section for each volume is 17 μm² per μm³ and ε is 0.14 + 6.2i for the polarisation that absorbs most. By 5 eV that cross-section has risen further, to 55. The sphere's plasmon needs ε₁ near −3.5 and a small ε₂.", "From 2.34 eV to 5.11 eV, ε₁ is negative for one polarisation and positive for another, and that is the widest of several such stretches. But to count as hyperbolic it has to be larger in size than ε₂ in both, and no such range is 0.05 eV wide. Within that stretch it comes nearest at 2.96 eV, where ε is −3.2 + 10i along a, 0.67 + 6.9i along b and 1.7 + 7.6i along c.", "The remaining notes are on the crystal's structure and ground state.", "The crystal's relaxation began in space group Imm2 with 12 atoms in the primitive cell, and ended within 0.03 Å of the higher symmetry of space group Imma."]}, "run_times": {"this_property": ["r²SCAN single point with independent-particle optics (12 atoms, 300 k-points, 150-point k-mesh for the optics, 176 bands, k·p interpolation between the k-points): 90 s on 4 vCPUs (AMD EPYC)."]}}